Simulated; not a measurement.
{"material": "amorphous MgSrO₂ on 4H-SiC", "family": "amorphous insulators on GaN and silicon carbide", "design": {"channel": "4H-SiC", "host": "Mg", "guest": "Sr", "share": 0.5, "nitrogen": 0}, "what": "one periodic stack of amorphous MgSrO₂ and 4H-SiC(0001), with two interfaces", "formula": "Mg27Sr27C120H24O66Si120", "method": "Quenched from the melt with the learned potential PET-MAD, and partly relaxed in r²SCAN with the channel's inner planes held. The barriers use this stack's line-up, HSE06 edges for the channel, and dielectric-dependent PBE0 edges for the vibrating glass. The channel is two mirrored halves, whose backs are capped with hydrogen and face each other across a gap.", "check_against_measurements": {"summary": "Barriers for holes were compared with 18 photoemission values from three groups, mostly of simple oxides on GaN. A change of insulator within one group's values was 0.63 eV off, against 1.03 eV for predicting no change, but among the metal oxides alone it was hardly better than predicting no change. Barriers for electrons failed the same check (1.6 eV off, no better than no change), and oxynitrides, the interface's own dipole and the other properties are unchecked.", "properties": {"barrier for holes": {"bar": "missed, with an error in a change of 0.63 eV, where 0.5 was allowed and predicting no change gives 1.03", "least_change_taken_as_resolved": "0.65 eV"}}, "failed": {"barrier for electrons": "an error in a change of 1.63 eV, against a bar of 0.50 and 1.60 for predicting no change"}}, "known_limit": "Against 12 measured cases on GaN and SiC, ten of this method's conduction edges were within about 0.8 eV, as often high as low. MgO's was about 3 eV too low, and that of an oxide of Al and Ti 1.5 eV too high. So a change in the barrier for electrons between insulators was no better than predicting none.", "caveats": ["By our own rule, a cell is partly crystallised if its cations' strongest Bragg peak is over half a perfect crystal's. Glassy ones have 0.15 to 0.4 of it, and some lie between.", "The hybrid's gaps of these glasses can miss those of real films by about 2 eV either way. Silica's is 9.9 eV against a measured 8.9 (Afanas'ev and Stesmans, 2000), and MgO's barriers on GaN are 2.3 eV for holes and 0.1 for electrons, against a measured 1.2 and 2.8 (Supardan and colleagues, 2019)."], "quench_ps": 13.8, "partly_crystallised": false, "strongest_bragg_peak_of_the_cations": 0.172, "barriers_ev": {"electrons": -0.885, "holes": 2.669}, "r2scan_gap_at_one_k_point_ev": 1.471, "largest_force_left_ev_angstrom": 0.069, "structure_from_learned_potential": {"lattice_angstrom": [[9.228, 5.328, 0.0], [-9.228, 5.328, 0.0], [0.0, 0.0, 49.853]], "sites_fractional": [["Si", 0.9966, 0.4995, 0.5511], ["Si", 0.165, 0.8331, 0.5501], ["Si", 0.9984, 0.0024, 0.5507], ["Si", 0.1716, 0.3384, 0.5514], ["Si", 0.3327, 0.6681, 0.5491], ["Si", 0.3304, 0.166, 0.5499], ["Si", 0.5025, 0.5036, 0.5485], ["Si", 0.667, 0.8333, 0.5483], ["Si", 0.4983, 0.0001, 0.5493], ["Si", 0.6649, 0.3339, 0.5504], ["Si", 0.8335, 0.6694, 0.5497], ["Si", 0.8322, 0.1688, 0.5496], ["C", 0.1639, 0.6659, 0.5376], ["C", 0.3317, 0.9998, 0.5372], ["C", 0.1656, 0.1683, 0.5378], ["C", 0.3342, 0.5025, 0.5367], ["C", 0.4997, 0.8347, 0.5367], ["C", 0.4982, 0.3325, 0.5375], ["C", 0.6688, 0.669, 0.536], ["C", 0.8334, 0.0019, 0.5371], ["C", 0.665, 0.168, 0.5371], ["C", 0.8316, 0.4999, 0.5376], ["C", 0.0004, 0.8364, 0.5375], ["C", 0.0014, 0.3355, 0.5382], ["Si", 0.1658, 0.6662, 0.4995], ["Si", 0.3329, 0.9999, 0.4993], ["Si", 0.1663, 0.167, 0.4996], ["Si", 0.333, 0.5001, 0.4992], ["Si", 0.4999, 0.8335, 0.499], ["Si", 0.4996, 0.3328, 0.4994], ["Si", 0.6672, 0.6671, 0.4987], ["Si", 0.8337, 0.0004, 0.4992], ["Si", 0.6664, 0.1671, 0.4993], ["Si", 0.833, 0.4997, 0.4996], ["Si", 0.0001, 0.8341, 0.4995], ["Si", 0.0006, 0.334, 0.4998], ["C", 0.1667, 0.5, 0.4867], ["C", 0.3333, 0.8333, 0.4867], ["C", 0.1667, 1.0, 0.4867], ["C", 0.3333, 0.3333, 0.4867], ["C", 0.5, 0.6667, 0.4867], ["C", 0.5, 0.1667, 0.4867], ["C", 0.6667, 0.5, 0.4867], ["C", 0.8333, 0.8333, 0.4867], ["C", 0.6667, 1.0, 0.4867], ["C", 0.8333, 0.3333, 0.4867], ["C", 0.0, 0.6667, 0.4867], ["C", 0.0, 0.1667, 0.4867], ["Si", 0.1667, 0.5, 0.4487], ["Si", 0.3333, 0.8333, 0.4487], ["Si", 0.1667, 1.0, 0.4487], ["Si", 0.3333, 0.3333, 0.4487], ["Si", 0.5, 0.6667, 0.4487], ["Si", 0.5, 0.1667, 0.4487], ["Si", 0.6667, 0.5, 0.4487], ["Si", 0.8333, 0.8333, 0.4487], ["Si", 0.6667, 1.0, 0.4487], ["Si", 0.8333, 0.3333, 0.4487], ["Si", 0.0, 0.6667, 0.4487], ["Si", 0.0, 0.1667, 0.4487], ["C", 0.1667, 0.6667, 0.436], ["C", 0.3333, 0.0, 0.436], ["C", 0.1667, 0.1667, 0.436], ["C", 0.3333, 0.5, 0.436], ["C", 0.5, 0.8333, 0.436], ["C", 0.5, 0.3333, 0.436], ["C", 0.6667, 0.6667, 0.436], ["C", 0.8333, 0.0, 0.436], ["C", 0.6667, 0.1667, 0.436], ["C", 0.8333, 0.5, 0.436], ["C", 0.0, 0.8333, 0.436], ["C", 0.0, 0.3333, 0.436], ["Si", 0.1667, 0.6667, 0.3982], ["Si", 0.3333, 0.0, 0.3982], ["Si", 0.1667, 0.1667, 0.3982], ["Si", 0.3333, 0.5, 0.3982], ["Si", 0.5, 0.8333, 0.3982], ["Si", 0.5, 0.3333, 0.3982], ["Si", 0.6667, 0.6667, 0.3982], ["Si", 0.8333, 0.0, 0.3982], ["Si", 0.6667, 0.1667, 0.3982], ["Si", 0.8333, 0.5, 0.3982], ["Si", 0.0, 0.8333, 0.3982], ["Si", 0.0, 0.3333, 0.3982], ["C", 1.0, 0.5, 0.3857], ["C", 0.1667, 0.8333, 0.3857], ["C", 0.0, 0.0, 0.3857], ["C", 0.1667, 0.3333, 0.3857], ["C", 0.3333, 0.6667, 0.3857], ["C", 0.3333, 0.1667, 0.3857], ["C", 0.5, 0.5, 0.3857], ["C", 0.6667, 0.8333, 0.3857], ["C", 0.5, 1.0, 0.3857], ["C", 0.6667, 0.3333, 0.3857], ["C", 0.8333, 0.6667, 0.3857], ["C", 0.8333, 0.1667, 0.3857], ["Si", 1.0, 0.5, 0.3477], ["Si", 0.1667, 0.8333, 0.3477], ["Si", 0.0, 0.0, 0.3477], ["Si", 0.1667, 0.3333, 0.3477], ["Si", 0.3333, 0.6667, 0.3477], ["Si", 0.3333, 0.1667, 0.3477], ["Si", 0.5, 0.5, 0.3477], ["Si", 0.6667, 0.8333, 0.3477], ["Si", 0.5, 1.0, 0.3477], ["Si", 0.6667, 0.3333, 0.3477], ["Si", 0.8333, 0.6667, 0.3477], ["Si", 0.8333, 0.1667, 0.3477], ["C", 0.1667, 0.6667, 0.335], ["C", 0.3333, 0.0, 0.335], ["C", 0.1667, 0.1667, 0.335], ["C", 0.3333, 0.5, 0.335], ["C", 0.5, 0.8333, 0.335], ["C", 0.5, 0.3333, 0.335], ["C", 0.6667, 0.6667, 0.335], ["C", 0.8333, 0.0, 0.335], ["C", 0.6667, 0.1667, 0.335], ["C", 0.8333, 0.5, 0.335], ["C", 0.0, 0.8333, 0.335], ["C", 0.0, 0.3333, 0.335], ["H", 0.1667, 0.6667, 0.3136], ["H", 0.3333, 0.0, 0.3136], ["H", 0.1667, 0.1667, 0.3136], ["H", 0.3333, 0.5, 0.3136], ["H", 0.5, 0.8333, 0.3136], ["H", 0.5, 0.3333, 0.3136], ["H", 0.6667, 0.6667, 0.3136], ["H", 0.8333, 0.0, 0.3136], ["H", 0.6667, 0.1667, 0.3136], ["H", 0.8333, 0.5, 0.3136], ["H", 0.0, 0.8333, 0.3136], ["H", 0.0, 0.3333, 0.3136], ["Si", 0.0046, 0.5068, 0.9997], ["Si", 0.1665, 0.8395, 0.9991], ["Si", 0.9988, 0.9989, 0.9979], ["Si", 0.1656, 0.3376, 0.9982], ["Si", 0.3316, 0.6688, 0.0], ["Si", 0.3365, 0.1682, 0.9985], ["Si", 0.4982, 0.5021, 0.999], ["Si", 0.6647, 0.8304, 0.999], ["Si", 0.4971, 0.9992, 0.0001], ["Si", 0.6674, 0.3334, 0.0081], ["Si", 0.8279, 0.6617, 0.9984], ["Si", 0.8337, 0.1657, 0.9994], ["C", 0.1677, 0.6718, 0.013], ["C", 0.3337, 0.003, 0.0128], ["C", 0.1675, 0.1683, 0.0109], ["C", 0.3325, 0.5012, 0.0123], ["C", 0.5007, 0.8341, 0.0125], ["C", 0.5007, 0.3362, 0.0125], ["C", 0.665, 0.6659, 0.0122], ["C", 0.8319, 0.9984, 0.0118], ["C", 0.6663, 0.1655, 0.0131], ["C", 0.8345, 0.5007, 0.0129], ["C", 0.9956, 0.8309, 0.0116], ["C", 0.9986, 0.3352, 0.012], ["Si", 0.1673, 0.6678, 0.0504], ["Si", 0.3326, 0.9999, 0.0503], ["Si", 0.1664, 0.1665, 0.0494], ["Si", 0.333, 0.5003, 0.0501], ["Si", 0.4999, 0.833, 0.0503], ["Si", 0.4989, 0.3338, 0.0511], ["Si", 0.6665, 0.6674, 0.0501], ["Si", 0.8335, 0.9994, 0.0499], ["Si", 0.6668, 0.1656, 0.0514], ["Si", 0.8347, 0.5014, 0.0513], ["Si", 0.999, 0.8332, 0.0497], ["Si", 0.0004, 0.3336, 0.05], ["C", 0.1667, 0.5, 0.063], ["C", 0.3333, 0.8333, 0.063], ["C", 0.1667, 1.0, 0.063], ["C", 0.3333, 0.3333, 0.063], ["C", 0.5, 0.6667, 0.063], ["C", 0.5, 0.1667, 0.063], ["C", 0.6667, 0.5, 0.063], ["C", 0.8333, 0.8333, 0.063], ["C", 0.6667, 1.0, 0.063], ["C", 0.8333, 0.3333, 0.063], ["C", 0.0, 0.6667, 0.063], ["C", 0.0, 0.1667, 0.063], ["Si", 0.1667, 0.5, 0.101], ["Si", 0.3333, 0.8333, 0.101], ["Si", 0.1667, 1.0, 0.101], ["Si", 0.3333, 0.3333, 0.101], ["Si", 0.5, 0.6667, 0.101], ["Si", 0.5, 0.1667, 0.101], ["Si", 0.6667, 0.5, 0.101], ["Si", 0.8333, 0.8333, 0.101], ["Si", 0.6667, 1.0, 0.101], ["Si", 0.8333, 0.3333, 0.101], ["Si", 0.0, 0.6667, 0.101], ["Si", 0.0, 0.1667, 0.101], ["C", 0.1667, 0.6667, 0.1137], ["C", 0.3333, 0.0, 0.1137], ["C", 0.1667, 0.1667, 0.1137], ["C", 0.3333, 0.5, 0.1137], ["C", 0.5, 0.8333, 0.1137], ["C", 0.5, 0.3333, 0.1137], ["C", 0.6667, 0.6667, 0.1137], ["C", 0.8333, 0.0, 0.1137], ["C", 0.6667, 0.1667, 0.1137], ["C", 0.8333, 0.5, 0.1137], ["C", 0.0, 0.8333, 0.1137], ["C", 0.0, 0.3333, 0.1137], ["Si", 0.1667, 0.6667, 0.1515], ["Si", 0.3333, 0.0, 0.1515], ["Si", 0.1667, 0.1667, 0.1515], ["Si", 0.3333, 0.5, 0.1515], ["Si", 0.5, 0.8333, 0.1515], ["Si", 0.5, 0.3333, 0.1515], ["Si", 0.6667, 0.6667, 0.1515], ["Si", 0.8333, 0.0, 0.1515], ["Si", 0.6667, 0.1667, 0.1515], ["Si", 0.8333, 0.5, 0.1515], ["Si", 0.0, 0.8333, 0.1515], ["Si", 0.0, 0.3333, 0.1515], ["C", 1.0, 0.5, 0.164], ["C", 0.1667, 0.8333, 0.164], ["C", 0.0, 0.0, 0.164], ["C", 0.1667, 0.3333, 0.164], ["C", 0.3333, 0.6667, 0.164], ["C", 0.3333, 0.1667, 0.164], ["C", 0.5, 0.5, 0.164], ["C", 0.6667, 0.8333, 0.164], ["C", 0.5, 1.0, 0.164], ["C", 0.6667, 0.3333, 0.164], ["C", 0.8333, 0.6667, 0.164], ["C", 0.8333, 0.1667, 0.164], ["Si", 1.0, 0.5, 0.202], ["Si", 0.1667, 0.8333, 0.202], ["Si", 0.0, 0.0, 0.202], ["Si", 0.1667, 0.3333, 0.202], ["Si", 0.3333, 0.6667, 0.202], ["Si", 0.3333, 0.1667, 0.202], ["Si", 0.5, 0.5, 0.202], ["Si", 0.6667, 0.8333, 0.202], ["Si", 0.5, 1.0, 0.202], ["Si", 0.6667, 0.3333, 0.202], ["Si", 0.8333, 0.6667, 0.202], ["Si", 0.8333, 0.1667, 0.202], ["C", 0.1667, 0.6667, 0.2147], ["C", 0.3333, 0.0, 0.2147], ["C", 0.1667, 0.1667, 0.2147], ["C", 0.3333, 0.5, 0.2147], ["C", 0.5, 0.8333, 0.2147], ["C", 0.5, 0.3333, 0.2147], ["C", 0.6667, 0.6667, 0.2147], ["C", 0.8333, 0.0, 0.2147], ["C", 0.6667, 0.1667, 0.2147], ["C", 0.8333, 0.5, 0.2147], ["C", 0.0, 0.8333, 0.2147], ["C", 0.0, 0.3333, 0.2147], ["H", 0.1667, 0.6667, 0.2361], ["H", 0.3333, 0.0, 0.2361], ["H", 0.1667, 0.1667, 0.2361], ["H", 0.3333, 0.5, 0.2361], ["H", 0.5, 0.8333, 0.2361], ["H", 0.5, 0.3333, 0.2361], ["H", 0.6667, 0.6667, 0.2361], ["H", 0.8333, 0.0, 0.2361], ["H", 0.6667, 0.1667, 0.2361], ["H", 0.8333, 0.5, 0.2361], ["H", 0.0, 0.8333, 0.2361], ["H", 0.0, 0.3333, 0.2361], ["Mg", 0.2523, 0.3374, 0.8289], ["Sr", 0.0323, 0.719, 0.6626], ["O", 0.9927, 0.1842, 0.9044], ["O", 0.4996, 0.6245, 0.6351], ["O", 0.5127, 0.5177, 0.5806], ["O", 0.8167, 0.1544, 0.9672], ["Sr", 0.6021, 0.3963, 0.9363], ["O", 0.5024, 0.0043, 0.5826], ["O", 0.1581, 0.3476, 0.966], ["O", 0.9363, 0.2035, 0.6661], ["O", 0.3613, 0.1839, 0.9665], ["Mg", 0.7657, 0.1316, 0.8963], ["O", 0.5571, 0.6404, 0.7437], ["Sr", 0.0488, 0.3367, 0.7749], ["O", 0.2062, 0.2578, 0.6487], ["O", 0.4949, 0.5001, 0.9665], ["Sr", 0.2377, 0.9442, 0.839], ["O", 0.8229, 0.162, 0.5821], ["O", 0.6852, 0.9564, 0.6335], ["O", 0.2618, 0.7948, 0.9164], ["O", 0.4923, 0.7424, 0.802], ["O", 0.6541, 0.8191, 0.9652], ["Mg", 0.2826, 0.1235, 0.6577], ["O", 0.3279, 0.1551, 0.5833], ["O", 0.786, 0.1114, 0.8587], ["Sr", 0.5857, 0.9109, 0.8408], ["O", 0.9553, 0.7734, 0.7531], ["Mg", 0.1357, 0.7237, 0.8859], ["Sr", 0.6813, 0.3121, 0.6626], ["O", 0.6089, 0.9547, 0.9116], ["Sr", 0.8128, 0.5335, 0.7293], ["Sr", 0.8211, 0.8138, 0.6166], ["Mg", 0.8786, 0.2916, 0.8386], ["O", 0.1667, 0.8319, 0.5831], ["O", 0.0009, 0.5366, 0.6981], ["Mg", 0.465, 0.5689, 0.7787], ["O", 0.1937, 0.0802, 0.6936], ["O", 0.2855, 0.4293, 0.7946], ["Mg", 0.0386, 0.0778, 0.6676], ["Sr", 0.8473, 0.804, 0.9361], ["O", 0.2479, 0.8415, 0.799], ["O", 0.5099, 0.0077, 0.968], ["O", 0.3287, 0.7825, 0.8621], ["O", 0.3828, 0.2423, 0.9075], ["O", 0.6942, 0.7449, 0.854], ["O", 0.2705, 0.7413, 0.7458], ["Mg", 0.1087, 0.7353, 0.769], ["O", 0.7318, 0.2815, 0.9126], ["O", 0.4613, 0.1881, 0.6371], ["O", 0.9912, 0.5065, 0.5844], ["O", 0.9984, 0.0034, 0.584], ["Sr", 0.511, 0.1447, 0.7243], ["O", 0.3349, 0.6744, 0.5821], ["Mg", 0.5538, 0.6103, 0.8279], ["Sr", 0.0001, 0.9761, 0.7255], ["Sr", 0.0011, 0.2075, 0.6139], ["Sr", 0.8944, 0.2536, 0.7137], ["O", 0.6606, 0.333, 0.5839], ["O", 0.4421, 0.6238, 0.909], ["Sr", 0.7652, 0.8046, 0.7748], ["Sr", 0.9785, 0.052, 0.8643], ["Sr", 0.3886, 0.3672, 0.6159], ["O", 0.363, 0.6339, 0.6928], ["O", 0.1434, 0.3888, 0.7271], ["Mg", 0.4974, 0.1616, 0.6002], ["Sr", 0.1881, 0.4402, 0.8858], ["Sr", 0.6482, 0.6322, 0.6712], ["O", 0.8418, 0.8987, 0.6817], ["O", 0.3296, 0.6731, 0.9673], ["O", 0.6361, 0.5723, 0.797], ["O", 0.0285, 0.523, 0.8973], ["O", 0.8339, 0.6704, 0.5822], ["O", 0.0112, 0.5309, 0.9678], ["O", 0.538, 0.9983, 0.7575], ["O", 0.0325, 0.8163, 0.8676], ["O", 0.6616, 0.8311, 0.5815], ["Mg", 0.3976, 0.8401, 0.7775], ["O", 0.0912, 0.9609, 0.6385], ["Mg", 0.1768, 0.695, 0.9496], ["Sr", 0.4344, 0.7995, 0.6528], ["O", 0.8285, 0.4682, 0.8483], ["Mg", 0.4662, 0.6417, 0.948], ["Mg", 0.6631, 0.9968, 0.5979], ["O", 0.743, 0.3, 0.7452], ["Mg", 0.1563, 0.9874, 0.6011], ["O", 0.2328, 0.1643, 0.8461], ["Mg", 0.3843, 0.2822, 0.8712], ["Mg", 0.8187, 0.5078, 0.6015], ["Mg", 0.7284, 0.1352, 0.7683], ["Mg", 0.8236, 0.4461, 0.8883], ["Sr", 0.1769, 0.1872, 0.9382], ["O", 0.8066, 0.6318, 0.9665], ["O", 0.6203, 0.0572, 0.6908], ["Mg", 0.8335, 0.6633, 0.8609], ["Sr", 0.1582, 0.4494, 0.6655], ["Sr", 0.7742, 0.4407, 0.7996], ["O", 0.0188, 0.543, 0.7851], ["Sr", 0.5288, 0.8321, 0.7236], ["Sr", 0.2054, 0.6092, 0.82], ["Sr", 0.3799, 0.4325, 0.7167], ["Mg", 0.4933, 0.6659, 0.5979], ["Mg", 0.7558, 0.0229, 0.6688], ["O", 0.5962, 0.4112, 0.697], ["Sr", 0.9577, 0.3464, 0.9377], ["Mg", 0.6568, 0.991, 0.9494], ["O", 0.4229, 0.4678, 0.8554], ["O", 0.0899, 0.3602, 0.8412], ["Mg", 0.5699, 0.6055, 0.8837], ["O", 0.8612, 0.0692, 0.751], ["O", 0.7981, 0.563, 0.6397], ["O", 0.1858, 0.3444, 0.5838], ["O", 0.8015, 0.2242, 0.8026], ["O", 0.7289, 0.5738, 0.8967], ["Mg", 0.1701, 0.6657, 0.6001], ["Sr", 0.3826, 0.0327, 0.9325], ["Mg", 0.4242, 0.7945, 0.8993], ["O", 0.9941, 0.9941, 0.9654], ["O", 0.1756, 0.854, 0.9668], ["O", 0.1854, 0.6607, 0.6386], ["Mg", 0.1841, 0.5888, 0.7196]]}, "structure_after_r2scan": {"lattice_angstrom": [[9.228, 5.328, 0.0], [-9.228, 5.328, 0.0], [0.0, 0.0, 49.853]], "sites_fractional": [["Si", 0.9978, 0.499, 0.5511], ["Si", 0.1655, 0.8325, 0.5499], ["Si", 0.9979, 0.9999, 0.5504], ["Si", 0.171, 0.3358, 0.5518], ["Si", 0.333, 0.6665, 0.5492], ["Si", 0.3314, 0.1656, 0.5497], ["Si", 0.5022, 0.5009, 0.5487], ["Si", 0.6669, 0.8316, 0.548], ["Si", 0.4982, 0.9985, 0.5492], ["Si", 0.6658, 0.3333, 0.5501], ["Si", 0.8334, 0.6682, 0.5496], ["Si", 0.8328, 0.1683, 0.5496], ["C", 0.1649, 0.6654, 0.5377], ["C", 0.3322, 0.9993, 0.5372], ["C", 0.1657, 0.1669, 0.538], ["C", 0.3338, 0.5004, 0.5371], ["C", 0.4996, 0.8332, 0.5367], ["C", 0.4989, 0.3316, 0.5373], ["C", 0.6681, 0.667, 0.5361], ["C", 0.8333, 0.0009, 0.5372], ["C", 0.6656, 0.167, 0.5371], ["C", 0.8326, 0.4995, 0.5377], ["C", 0.0003, 0.8348, 0.5374], ["C", 0.002, 0.3347, 0.5385], ["Si", 0.1659, 0.666, 0.4995], ["Si", 0.333, 0.9998, 0.4992], ["Si", 0.1664, 0.1668, 0.4997], ["Si", 0.3329, 0.4996, 0.4993], ["Si", 0.4998, 0.8332, 0.499], ["Si", 0.4997, 0.3327, 0.4993], ["Si", 0.6671, 0.6667, 0.4988], ["Si", 0.8337, 0.0002, 0.4992], ["Si", 0.6664, 0.1669, 0.4993], ["Si", 0.8332, 0.4996, 0.4995], ["Si", 0.0001, 0.8338, 0.4994], ["Si", 0.0008, 0.3339, 0.4999], ["C", 0.1667, 0.5, 0.4867], ["C", 0.3333, 0.8333, 0.4867], ["C", 0.1667, 1.0, 0.4867], ["C", 0.3333, 0.3333, 0.4867], ["C", 0.5, 0.6667, 0.4867], ["C", 0.5, 0.1667, 0.4867], ["C", 0.6667, 0.5, 0.4867], ["C", 0.8333, 0.8333, 0.4867], ["C", 0.6667, 1.0, 0.4867], ["C", 0.8333, 0.3333, 0.4867], ["C", 0.0, 0.6667, 0.4867], ["C", 0.0, 0.1667, 0.4867], ["Si", 0.1667, 0.5, 0.4487], ["Si", 0.3333, 0.8333, 0.4487], ["Si", 0.1667, 1.0, 0.4487], ["Si", 0.3333, 0.3333, 0.4487], ["Si", 0.5, 0.6667, 0.4487], ["Si", 0.5, 0.1667, 0.4487], ["Si", 0.6667, 0.5, 0.4487], ["Si", 0.8333, 0.8333, 0.4487], ["Si", 0.6667, 1.0, 0.4487], ["Si", 0.8333, 0.3333, 0.4487], ["Si", 0.0, 0.6667, 0.4487], ["Si", 0.0, 0.1667, 0.4487], ["C", 0.1667, 0.6667, 0.436], ["C", 0.3333, 0.0, 0.436], ["C", 0.1667, 0.1667, 0.436], ["C", 0.3333, 0.5, 0.436], ["C", 0.5, 0.8333, 0.436], ["C", 0.5, 0.3333, 0.436], ["C", 0.6667, 0.6667, 0.436], ["C", 0.8333, 0.0, 0.436], ["C", 0.6667, 0.1667, 0.436], ["C", 0.8333, 0.5, 0.436], ["C", 0.0, 0.8333, 0.436], ["C", 0.0, 0.3333, 0.436], ["Si", 0.1667, 0.6667, 0.3982], ["Si", 0.3333, 0.0, 0.3982], ["Si", 0.1667, 0.1667, 0.3982], ["Si", 0.3333, 0.5, 0.3982], ["Si", 0.5, 0.8333, 0.3982], ["Si", 0.5, 0.3333, 0.3982], ["Si", 0.6667, 0.6667, 0.3982], ["Si", 0.8333, 0.0, 0.3982], ["Si", 0.6667, 0.1667, 0.3982], ["Si", 0.8333, 0.5, 0.3982], ["Si", 0.0, 0.8333, 0.3982], ["Si", 0.0, 0.3333, 0.3982], ["C", 1.0, 0.5, 0.3857], ["C", 0.1667, 0.8333, 0.3857], ["C", 0.0, 0.0, 0.3857], ["C", 0.1667, 0.3333, 0.3857], ["C", 0.3333, 0.6667, 0.3857], ["C", 0.3333, 0.1667, 0.3857], ["C", 0.5, 0.5, 0.3857], ["C", 0.6667, 0.8333, 0.3857], ["C", 0.5, 1.0, 0.3857], ["C", 0.6667, 0.3333, 0.3857], ["C", 0.8333, 0.6667, 0.3857], ["C", 0.8333, 0.1667, 0.3857], ["Si", 1.0, 0.5, 0.3477], ["Si", 0.1667, 0.8333, 0.3477], ["Si", 0.0, 0.0, 0.3477], ["Si", 0.1667, 0.3333, 0.3477], ["Si", 0.3333, 0.6667, 0.3477], ["Si", 0.3333, 0.1667, 0.3477], ["Si", 0.5, 0.5, 0.3477], ["Si", 0.6667, 0.8333, 0.3477], ["Si", 0.5, 1.0, 0.3477], ["Si", 0.6667, 0.3333, 0.3477], ["Si", 0.8333, 0.6667, 0.3477], ["Si", 0.8333, 0.1667, 0.3477], ["C", 0.1667, 0.6667, 0.335], ["C", 0.3333, 0.0, 0.335], ["C", 0.1667, 0.1667, 0.335], ["C", 0.3333, 0.5, 0.335], ["C", 0.5, 0.8333, 0.335], ["C", 0.5, 0.3333, 0.335], ["C", 0.6667, 0.6667, 0.335], ["C", 0.8333, 0.0, 0.335], ["C", 0.6667, 0.1667, 0.335], ["C", 0.8333, 0.5, 0.335], ["C", 0.0, 0.8333, 0.335], ["C", 0.0, 0.3333, 0.335], ["H", 0.1667, 0.6667, 0.3136], ["H", 0.3333, 0.0, 0.3136], ["H", 0.1667, 0.1667, 0.3136], ["H", 0.3333, 0.5, 0.3136], ["H", 0.5, 0.8333, 0.3136], ["H", 0.5, 0.3333, 0.3136], ["H", 0.6667, 0.6667, 0.3136], ["H", 0.8333, 0.0, 0.3136], ["H", 0.6667, 0.1667, 0.3136], ["H", 0.8333, 0.5, 0.3136], ["H", 0.0, 0.8333, 0.3136], ["H", 0.0, 0.3333, 0.3136], ["Si", 0.003, 0.5036, 0.9997], ["Si", 0.1664, 0.8376, 0.999], ["Si", 0.998, 0.9971, 0.9983], ["Si", 0.1657, 0.3362, 0.9983], ["Si", 0.3324, 0.6672, 0.0001], ["Si", 0.3374, 0.1666, 0.9989], ["Si", 0.499, 0.5004, 0.9991], ["Si", 0.6644, 0.8288, 0.9995], ["Si", 0.4972, 0.998, 0.0003], ["Si", 0.6675, 0.3323, 0.0083], ["Si", 0.8283, 0.6608, 0.9986], ["Si", 0.8331, 0.1645, 0.9998], ["C", 0.1674, 0.6698, 0.0126], ["C", 0.3334, 0.0009, 0.0127], ["C", 0.1675, 0.167, 0.0108], ["C", 0.3329, 0.4998, 0.0122], ["C", 0.5004, 0.8329, 0.0126], ["C", 0.5006, 0.3347, 0.0127], ["C", 0.6654, 0.6646, 0.0124], ["C", 0.8319, 0.9974, 0.012], ["C", 0.666, 0.1644, 0.0132], ["C", 0.8348, 0.4998, 0.0129], ["C", 0.9965, 0.8302, 0.0116], ["C", 0.9986, 0.3335, 0.012], ["Si", 0.1672, 0.6673, 0.0502], ["Si", 0.3324, 0.9994, 0.0503], ["Si", 0.1664, 0.1662, 0.0494], ["Si", 0.3332, 0.5002, 0.05], ["Si", 0.4997, 0.8327, 0.0503], ["Si", 0.4992, 0.3337, 0.0512], ["Si", 0.6665, 0.667, 0.0501], ["Si", 0.8335, 0.9992, 0.05], ["Si", 0.6666, 0.1656, 0.0514], ["Si", 0.8345, 0.5009, 0.0513], ["Si", 0.999, 0.8329, 0.0497], ["Si", 0.0004, 0.3333, 0.0499], ["C", 0.1667, 0.5, 0.063], ["C", 0.3333, 0.8333, 0.063], ["C", 0.1667, 1.0, 0.063], ["C", 0.3333, 0.3333, 0.063], ["C", 0.5, 0.6667, 0.063], ["C", 0.5, 0.1667, 0.063], ["C", 0.6667, 0.5, 0.063], ["C", 0.8333, 0.8333, 0.063], ["C", 0.6667, 1.0, 0.063], ["C", 0.8333, 0.3333, 0.063], ["C", 0.0, 0.6667, 0.063], ["C", 0.0, 0.1667, 0.063], ["Si", 0.1667, 0.5, 0.101], ["Si", 0.3333, 0.8333, 0.101], ["Si", 0.1667, 1.0, 0.101], ["Si", 0.3333, 0.3333, 0.101], ["Si", 0.5, 0.6667, 0.101], ["Si", 0.5, 0.1667, 0.101], ["Si", 0.6667, 0.5, 0.101], ["Si", 0.8333, 0.8333, 0.101], ["Si", 0.6667, 1.0, 0.101], ["Si", 0.8333, 0.3333, 0.101], ["Si", 0.0, 0.6667, 0.101], ["Si", 0.0, 0.1667, 0.101], ["C", 0.1667, 0.6667, 0.1137], ["C", 0.3333, 0.0, 0.1137], ["C", 0.1667, 0.1667, 0.1137], ["C", 0.3333, 0.5, 0.1137], ["C", 0.5, 0.8333, 0.1137], ["C", 0.5, 0.3333, 0.1137], ["C", 0.6667, 0.6667, 0.1137], ["C", 0.8333, 0.0, 0.1137], ["C", 0.6667, 0.1667, 0.1137], ["C", 0.8333, 0.5, 0.1137], ["C", 0.0, 0.8333, 0.1137], ["C", 0.0, 0.3333, 0.1137], ["Si", 0.1667, 0.6667, 0.1515], ["Si", 0.3333, 0.0, 0.1515], ["Si", 0.1667, 0.1667, 0.1515], ["Si", 0.3333, 0.5, 0.1515], ["Si", 0.5, 0.8333, 0.1515], ["Si", 0.5, 0.3333, 0.1515], ["Si", 0.6667, 0.6667, 0.1515], ["Si", 0.8333, 0.0, 0.1515], ["Si", 0.6667, 0.1667, 0.1515], ["Si", 0.8333, 0.5, 0.1515], ["Si", 0.0, 0.8333, 0.1515], ["Si", 0.0, 0.3333, 0.1515], ["C", 1.0, 0.5, 0.164], ["C", 0.1667, 0.8333, 0.164], ["C", 0.0, 0.0, 0.164], ["C", 0.1667, 0.3333, 0.164], ["C", 0.3333, 0.6667, 0.164], ["C", 0.3333, 0.1667, 0.164], ["C", 0.5, 0.5, 0.164], ["C", 0.6667, 0.8333, 0.164], ["C", 0.5, 1.0, 0.164], ["C", 0.6667, 0.3333, 0.164], ["C", 0.8333, 0.6667, 0.164], ["C", 0.8333, 0.1667, 0.164], ["Si", 1.0, 0.5, 0.202], ["Si", 0.1667, 0.8333, 0.202], ["Si", 0.0, 0.0, 0.202], ["Si", 0.1667, 0.3333, 0.202], ["Si", 0.3333, 0.6667, 0.202], ["Si", 0.3333, 0.1667, 0.202], ["Si", 0.5, 0.5, 0.202], ["Si", 0.6667, 0.8333, 0.202], ["Si", 0.5, 1.0, 0.202], ["Si", 0.6667, 0.3333, 0.202], ["Si", 0.8333, 0.6667, 0.202], ["Si", 0.8333, 0.1667, 0.202], ["C", 0.1667, 0.6667, 0.2147], ["C", 0.3333, 0.0, 0.2147], ["C", 0.1667, 0.1667, 0.2147], ["C", 0.3333, 0.5, 0.2147], ["C", 0.5, 0.8333, 0.2147], ["C", 0.5, 0.3333, 0.2147], ["C", 0.6667, 0.6667, 0.2147], ["C", 0.8333, 0.0, 0.2147], ["C", 0.6667, 0.1667, 0.2147], ["C", 0.8333, 0.5, 0.2147], ["C", 0.0, 0.8333, 0.2147], ["C", 0.0, 0.3333, 0.2147], ["H", 0.1667, 0.6667, 0.2361], ["H", 0.3333, 0.0, 0.2361], ["H", 0.1667, 0.1667, 0.2361], ["H", 0.3333, 0.5, 0.2361], ["H", 0.5, 0.8333, 0.2361], ["H", 0.5, 0.3333, 0.2361], ["H", 0.6667, 0.6667, 0.2361], ["H", 0.8333, 0.0, 0.2361], ["H", 0.6667, 0.1667, 0.2361], ["H", 0.8333, 0.5, 0.2361], ["H", 0.0, 0.8333, 0.2361], ["H", 0.0, 0.3333, 0.2361], ["Mg", 0.2573, 0.3122, 0.8283], ["Sr", 0.0367, 0.722, 0.6633], ["O", 0.9953, 0.1689, 0.9043], ["O", 0.5202, 0.6317, 0.6346], ["O", 0.5103, 0.5104, 0.5809], ["O", 0.8153, 0.1531, 0.9675], ["Sr", 0.6004, 0.3859, 0.9367], ["O", 0.5016, 0.0006, 0.5825], ["O", 0.1589, 0.3451, 0.9659], ["O", 0.9485, 0.1919, 0.6655], ["O", 0.3643, 0.1808, 0.9668], ["Mg", 0.7692, 0.1112, 0.8964], ["O", 0.5731, 0.6134, 0.7406], ["Sr", 0.0532, 0.3098, 0.7748], ["O", 0.2512, 0.2848, 0.6584], ["O", 0.4972, 0.496, 0.9664], ["Sr", 0.2436, 0.9211, 0.8383], ["O", 0.824, 0.1622, 0.5823], ["O", 0.7022, 0.9624, 0.6324], ["O", 0.2615, 0.7791, 0.9161], ["O", 0.4969, 0.7135, 0.7995], ["O", 0.6533, 0.8165, 0.9659], ["Mg", 0.3067, 0.1277, 0.6591], ["O", 0.3307, 0.1566, 0.5833], ["O", 0.7884, 0.0868, 0.8587], ["Sr", 0.5944, 0.888, 0.8392], ["O", 0.9596, 0.7476, 0.7524], ["Mg", 0.1353, 0.7035, 0.8856], ["Sr", 0.699, 0.3044, 0.6608], ["O", 0.6166, 0.9328, 0.9123], ["Sr", 0.8027, 0.5084, 0.7289], ["Sr", 0.8136, 0.8051, 0.6165], ["Mg", 0.8807, 0.2663, 0.8383], ["O", 0.1669, 0.832, 0.583], ["O", 0.001, 0.5178, 0.6966], ["Mg", 0.4672, 0.5329, 0.7749], ["O", 0.217, 0.0757, 0.6958], ["O", 0.2917, 0.3999, 0.7935], ["Mg", 0.0615, 0.0839, 0.6685], ["Sr", 0.8393, 0.8043, 0.9371], ["O", 0.2531, 0.8151, 0.7983], ["O", 0.51, 0.0057, 0.9681], ["O", 0.3356, 0.7637, 0.8614], ["O", 0.3808, 0.2288, 0.9078], ["O", 0.6961, 0.7213, 0.8512], ["O", 0.2729, 0.7099, 0.7456], ["Mg", 0.1115, 0.706, 0.7686], ["O", 0.7296, 0.2591, 0.912], ["O", 0.4755, 0.1854, 0.6368], ["O", 0.9944, 0.5075, 0.5845], ["O", 0.9969, 0.9983, 0.5839], ["Sr", 0.5143, 0.117, 0.7228], ["O", 0.3352, 0.6707, 0.5823], ["Mg", 0.5548, 0.5827, 0.8252], ["Sr", 0.0082, 0.9552, 0.7258], ["Sr", 0.9939, 0.1865, 0.6129], ["Sr", 0.8973, 0.2326, 0.7135], ["O", 0.6629, 0.3325, 0.5836], ["O", 0.4443, 0.6077, 0.9084], ["Sr", 0.7645, 0.774, 0.7734], ["Sr", 0.9878, 0.0371, 0.8645], ["Sr", 0.3849, 0.3608, 0.616], ["O", 0.3544, 0.6153, 0.691], ["O", 0.1418, 0.3622, 0.7266], ["Mg", 0.5012, 0.1614, 0.5993], ["Sr", 0.1906, 0.4211, 0.8854], ["Sr", 0.6479, 0.6101, 0.6717], ["O", 0.8617, 0.8861, 0.6806], ["O", 0.3319, 0.6705, 0.9672], ["O", 0.6369, 0.5393, 0.7947], ["O", 0.0273, 0.5017, 0.8955], ["O", 0.8333, 0.6688, 0.5822], ["O", 0.0072, 0.5221, 0.9673], ["O", 0.5421, 0.9699, 0.756], ["O", 0.0337, 0.7926, 0.8659], ["O", 0.6615, 0.8281, 0.5813], ["Mg", 0.4025, 0.8134, 0.7766], ["O", 0.1144, 0.9878, 0.6385], ["Mg", 0.1756, 0.6868, 0.9503], ["Sr", 0.446, 0.8008, 0.6531], ["O", 0.8244, 0.4378, 0.8472], ["Mg", 0.4676, 0.637, 0.948], ["Mg", 0.6634, 0.9942, 0.5971], ["O", 0.7449, 0.275, 0.7445], ["Mg", 0.1598, 0.9886, 0.6004], ["O", 0.2424, 0.1421, 0.8461], ["Mg", 0.3921, 0.2657, 0.8712], ["Mg", 0.821, 0.5065, 0.6006], ["Mg", 0.7312, 0.1077, 0.7674], ["Mg", 0.819, 0.4211, 0.8874], ["Sr", 0.1778, 0.1804, 0.9395], ["O", 0.809, 0.6327, 0.9665], ["O", 0.6207, 0.0195, 0.69], ["Mg", 0.8332, 0.639, 0.8596], ["Sr", 0.1525, 0.4533, 0.6627], ["Sr", 0.7772, 0.4113, 0.7985], ["O", 0.0238, 0.5149, 0.7853], ["Sr", 0.5243, 0.7957, 0.7229], ["Sr", 0.2146, 0.5851, 0.8194], ["Sr", 0.349, 0.3683, 0.7065], ["Mg", 0.4949, 0.6621, 0.5972], ["Mg", 0.7697, 0.0057, 0.6684], ["O", 0.5986, 0.3802, 0.6952], ["Sr", 0.9592, 0.3374, 0.9376], ["Mg", 0.6569, 0.9881, 0.95], ["O", 0.4248, 0.4476, 0.8541], ["O", 0.0924, 0.3318, 0.8404], ["Mg", 0.5704, 0.5883, 0.8821], ["O", 0.8709, 0.0485, 0.7508], ["O", 0.8073, 0.5571, 0.6399], ["O", 0.1823, 0.3374, 0.5847], ["O", 0.8002, 0.1922, 0.8023], ["O", 0.724, 0.5483, 0.8945], ["Mg", 0.1734, 0.6695, 0.5998], ["Sr", 0.3729, 0.0183, 0.9337], ["Mg", 0.4274, 0.7807, 0.8992], ["O", 0.9914, 0.9905, 0.9657], ["O", 0.1755, 0.8491, 0.9665], ["O", 0.1952, 0.6751, 0.6385], ["Mg", 0.1852, 0.5625, 0.7188]]}, "definitions": "The barrier for holes is the channel's valence edge less the insulator's, and that for electrons is the insulator's conduction edge less the channel's. By our own rule, the glass's valence edge passes over one filled level for every 20 anions, which in oxides usually puts it 0.2 to 0.7 eV under the highest, and with nitrogen can put it further. Its conduction edge passes over up to as many empty levels that are spread over fewer than ten atoms.", "run_times": ["r²SCAN and HSE06 on the channel's crystal (8 atoms): 8 s on 16 vCPUs (Intel Xeon).", "melt, quench and vibrations of the glass with PET-MAD, 6 runs (116 atoms): 2,060 to 2,735 s each on 4 vCPUs (AMD EPYC).", "r²SCAN relaxation of the glass in the DFT code, 6 runs (116 atoms): 131 to 851 s each on 16 vCPUs (AMD EPYC).", "levels of the glass in the DFT code, once with HSE06 and twice with dielectric-dependent PBE0, 6 runs (116 atoms): 345 to 571 s each on 16 vCPUs (AMD EPYC, Intel Xeon).", "melt and quench of the insulator on the channel with PET-MAD, 10 runs (288 atoms): 709 to 2,894 s each on 16 vCPUs (AMD EPYC, Intel Xeon).", "r²SCAN relaxation of the stack in the DFT code, 10 runs (384 atoms): 237 to 1,064 s each on 16 vCPUs (AMD EPYC, Intel Xeon)."]}